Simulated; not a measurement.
{"formula": "Ni2CuIn", "space_group": "Pmmn", "property": "Bader charges", "method": {"name": "r²SCAN, with Bader's analysis of the density", "program": "our DFT code", "known_error": "In our tests on over 100 crystals, our DFT code's and VASP's mean charges of an element differed by 0.01 e in the median, and by about 0.3 e at most, in perchlorates, where our DFT code's match a calculation with all the electrons."}, "notes": ["A Bader charge is not an oxidation state: in a salt it's usually smaller, and in an alloy it also counts how the atoms share the space.", "Our own script averages the atoms' charges, and gives any maximum of the density on a bond between two like atoms of a non-metal or metalloid to those atoms.", "Electrons between the atoms, as in an electride, count as an atom's unless the density has a maximum there."], "caution": "The crystal's structure or ground state is in some doubt; see the notes after the results.", "structure": {"origin_choice": 2, "cell": {"a": 4.257, "b": 5.409, "c": 4.487}, "sites": [["Ni", "4e", 0.25, 0.5028, 0.1744], ["Cu", "2a", 0.25, 0.25, 0.7086], ["In", "2b", 0.25, 0.75, 0.6766]], "relaxed_in": "r²SCAN", "starting_structure": "a calculated one from the Alexandria database"}, "values": {"mean_charges_e": {"Ni": -0.2, "Cu": -0.07, "In": 0.47}, "mean_basin_volumes_Å3": {"Ni": 12.3, "Cu": 12.1, "In": 14.9}}, "ground_state": {"method": "r²SCAN", "program": "our DFT code", "energy_above_hull_meV_per_atom": 52, "magnetic_order": "none"}, "notes_on_the_results": {"notes": ["The remaining notes are on the crystal's structure and ground state.", "Another structure of this formula, one from Alexandria in space group I4/mmm, lies 6 meV per atom below the crystal."]}, "run_times": {"this_property": ["Our DFT code, r²SCAN single point with Bader charges (8 atoms, 864 k-points): 43 s on 4 vCPUs (Intel Xeon)."]}}